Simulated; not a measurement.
{"formula": "BaPaTaO6", "space_group": "P-31c", "property": "electric field gradients and quadrupole couplings", "method": {"name": "r²SCAN", "program": "dft", "known_error": "In our tests on 74 crystals, 83 quadrupole couplings of various elements lay typically 10% from the measured ones, and within 25% four times in five, though small ones can be far off."}, "notes": ["The gradients are for atoms at rest. Vzz is the tensor's principal value of largest size. A coupling is the size of eQVzz/h, for the isotope's tabulated quadrupole moment Q (Stone, IAEA, INDC(NDS)-0833, 2021). The gradients are calculated with harder PAW data than usual, which can change the gradients at elements other than Pa by about a tenth.", "Spin–orbit coupling is left out, which can move the gradients at and beside Pa and Ta. In our tests it moved some heavy elements' by next to nothing, and Bi's in Bi₂Se₃ by over half.", "The remaining notes are on the crystal's structure and ground state.", "Few compounds of Pa have been made, so a missing competing phase is likelier than usual.", "Where empty 5f levels set the gap, that in r²SCAN can be far narrower than a hybrid functional's, and we haven't tested it against measurement.", "With spin–orbit coupling a gap in r²SCAN is usually too narrow, so it needn't be nearer the real one than the gap without."], "caution": "Some of these results are doubtful; see the notes after them.", "structure": {"cell": {"a": 5.678, "c": 11.064}, "sites": [["Ba", "2b", 0, 0, 0], ["Pa", "2c", "1/3", "2/3", 0.25], ["Ta", "2d", "2/3", "1/3", 0.25], ["O", "12i", 0.0232, 0.3944, 0.6503]], "relaxed_in": "r²SCAN", "starting_structure": "a calculated one from the Alexandria database"}, "values": {"sites": {"Ba": {"Vzz_1e21_V_per_m2": -2.58, "asymmetry": 0.0, "isotope": "137Ba", "quadrupole_coupling_size_MHz": 14.7, "highest_NQR_line_MHz": 7.36}, "Pa": {"Vzz_1e21_V_per_m2": 41.2, "asymmetry": 0.0, "Vzz_axis": "along c"}, "Ta": {"Vzz_1e21_V_per_m2": 1.91, "asymmetry": 0.0, "isotope": "181Ta", "quadrupole_coupling_size_MHz": 146, "highest_NQR_line_MHz": 31.3}, "O": {"Vzz_1e21_V_per_m2": -0.92, "asymmetry": 0.88, "isotope": "17O", "quadrupole_coupling_size_MHz": 0.571, "highest_NQR_line_MHz": 0.154}}}, "ground_state": {"method": "r²SCAN", "program": "dft", "energy_above_hull_meV_per_atom": 56, "magnetic_order": "none"}, "notes_on_the_results": {"notes": ["Where the asymmetry is near 1, Vzz's sign and axis say little."]}, "run_times": {"this_property": ["r²SCAN single point with electric field gradients (18 atoms, 196 k-points, 800 eV cutoff): 79 s on 4 vCPUs (Intel Xeon)."]}}